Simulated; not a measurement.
{"formula": "LaPt2SnSi", "space_group": "P4/nmm", "property": "Raman spectrum", "method": {"name": "harmonic modes at Γ, from force constants by perturbation theory in r²SCAN", "program": "The DFT code, with our own scripts for the modes and their symmetries", "known_error": "In our tests on 8 metals, half of 23 measured Raman lines were met within 2.1%, but three were 13 to 15% off."}, "notes": ["Only a few kinds of bond are examined in naming a mode's motion, so it may also stretch others.", "The lines' areas aren't calculated.", "The k-points can move a metal's low modes far: in our tests a denser mesh raised one by half in one metal, and made a large imaginary one real in another.", "Wavevectors q are in the reciprocal axes of the conventional cell.", "The values leave out spin–orbit coupling."], "caution": "Some of these results are doubtful; see the notes after them.", "structure": {"origin_choice": 2, "cell": {"a": 4.379, "c": 10.595}, "sites": [["La", "2c", 0.25, 0.25, 0.2334], ["Pt", "2a", 0.75, 0.25, 0], ["Pt", "2c", 0.25, 0.25, 0.6608], ["Sn", "2b", 0.75, 0.25, 0.5], ["Si", "2c", 0.25, 0.25, 0.8853]], "relaxed_in": "r²SCAN", "starting_structure": "a calculated one from the Open Quantum Materials Database"}, "values": {"lines_allowed_by_symmetry": 10, "strongest_line_cm-1": null, "strongest_line_percent_of_area": null, "strongest_line_efficiency_1e-9_per_cm_per_sr": null, "total_efficiency_1e-9_per_cm_per_sr": null, "lines": [{"frequency_cm-1": 10, "symmetry": "Eg", "kinetic_energy_and_motion": "Pt 95%"}, {"frequency_cm-1": 64, "symmetry": "Eg", "kinetic_energy_and_motion": "Pt 87%"}, {"frequency_cm-1": 74, "symmetry": "B1g", "kinetic_energy_and_motion": "Pt 100%"}, {"frequency_cm-1": 85, "symmetry": "Eg", "kinetic_energy_and_motion": "La 91%"}, {"frequency_cm-1": 96, "symmetry": "A1g", "kinetic_energy_and_motion": "Pt 97%"}, {"frequency_cm-1": 111, "symmetry": "A1g", "kinetic_energy_and_motion": "La 100%"}, {"frequency_cm-1": 115, "symmetry": "B1g", "kinetic_energy_and_motion": "Sn 100%"}, {"frequency_cm-1": 181, "symmetry": "Eg", "kinetic_energy_and_motion": "Sn 89%"}, {"frequency_cm-1": 279, "symmetry": "Eg", "kinetic_energy_and_motion": "Si 94%; stretches Pt–Si"}, {"frequency_cm-1": 368, "symmetry": "A1g", "kinetic_energy_and_motion": "Si 97%; stretches Pt–Si"}], "optical_modes_by_where_symmetry_allows_them": {"Raman": "3A1g + 2B1g + 5Eg", "infrared": "4A2u + 4Eu"}}, "ground_state": {"method": "r²SCAN", "program": "dft", "energy_above_hull_meV_per_atom": 0, "magnetic_order": "none"}, "notes_on_the_results": {"notes": ["In frozen waves, with the same functional and other k-points, the mode nearest to the one at 10 cm⁻¹ lies at 26, so that frequency is doubtful.", "In r²SCAN the crystal has no gap, so any laser would be in resonance.", "The lowest frequency is too near zero to tell whether the crystal would distort, since for such a vibration a real one under 20 cm⁻¹ can't be told from an imaginary one.", "Its harmonic spectrum, by frozen waves, has a mode of 53i cm⁻¹ at q = (1/4, 1/4, 0), so the crystal may distort at 0 K, and all of this is for the undistorted structure."]}, "run_times": {"this_property": ["r²SCAN DFPT Γ-point phonons with their ground state (10 atoms, 432 k-points): 3.9 min on 16 vCPUs (AMD EPYC)."]}}